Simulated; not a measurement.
{"title": "Diffusion of Cd through Ag, by vacancies", "series": ["Cd in elemental metals, on the host's site", "Guests in Ag, on the host's site"], "method": "Plane-wave PAW DFT in our DFT code, in a neutral periodic cell of the ideal crystal, of fixed size, at 0 K, with no zero-point energy or spin–orbit coupling. The learned potential PET-MAD-S 1.6 proposed starting structures, and gives none of the values. r²SCAN relaxed them with quicker settings: a 2×2×2 k-mesh, a smearing of 0.2 eV, coarser grids, larger cores for a host's late metals, and plane waves that fade out around 390 eV. r²SCAN's energies are single points at those structures, on a 6×6×6 mesh (interpolated from a coarser one) with that cutoff at 450 eV and a search for lower electronic and magnetic states, and are extrapolated from a smearing of 0.1 eV to none. PBEsol, RPBE and optB86b-vdW gave single points on the coarse mesh, with spin only where r²SCAN has moments and with those structures stretched to each one's own lattice, and take r²SCAN's correction for the mesh.", "search": "The potential found 3 forms and tried 17 paths between them. r²SCAN then made 4 relaxations, screened the saddles that could matter by single points, and made 4 climbing-image elastic bands, from bent starts. No saddle's vibrations were calculated. The search allows one vacancy, within 5.3 Å of the guest, and at most one host atom on a wrong site, so it leaves out clusters of vacancies. This is diffusion through the perfect lattice, while in a real film grain boundaries are often much faster.", "definitions": "The migration barrier is the highest saddle of the lowest path found on which the guest can travel without end, over the defect's lowest form. The pair has to travel as a whole, so the vacancy must also get round the guest, or leave it and come back. A binding energy is positive where the two attract. The activation energies are the highest saddle over the lone guest on its site, with and without the cost of making the vacancy, and hold at low temperature while few guests are paired. But where a vacancy costs less than the binding energy, most guests on these sites are paired in equilibrium, so the one with equilibrium vacancies counts from the pair, and equals the migration barrier. Clusters aren't allowed for. A guest that prefers another sort of site has to pay that difference too. A removed host atom joins the host. A relaxation volume is by how much the defect would swell a free crystal, and directions are on the conventional cell's three axes.", "known_errors": "Against measurements, the main method's activation energies were 7% off on average (0.23 eV, and at worst 32% too low, for Pt in Pt) for self-diffusion in 9 metals, and 6% off on average (0.22 eV, and at worst 17% too high, for Al in Zr) for 14 solutes in Ni, W, Ti and Zr. Differences between guests in one host were off by 0.28 eV, which is 74% of their mean size, and 10 of the 11 over 0.3 eV had the right sign. That misses our mark for the differences. The barrier wasn't checked apart from the other terms. In tests, a final mesh 1.6 times as dense moved 9 barriers by 0.01 eV on average (0.4% of their size, and 0.03 eV at most), and 21 vacancies' formation energies by 0.03 eV on average (1.4% of their size, and 0.13 eV at most). Cells of twice the size moved 14 barriers by 0.09 eV on average (3.0% of their size, and 0.39 eV at most), and 12 vacancies' formation energies by 0.07 eV on average (2.3% of their size, and 0.29 eV at most). VASP in our DFT code's place moved 7 barriers by 0.01 eV on average (0.3% of their size, and 0.02 eV at most), and 4 vacancies' formation energies by 0.01 eV on average (0.3% of their size, and 0.02 eV at most). The search can miss a lower path or form. Of 53 routes that a test searched again, twice as hard and with other potentials, 4 ended with a saddle or a resting form over 0.1 eV lower, and 2 with one that much higher, by up to 23% of the barrier. Binding energies are less sure in proportion. The denser mesh moved 7 of them by 0.03 eV on average (9% of their size, and 0.06 eV at most), and the larger cells moved 10 by 0.04 eV (10%, and 0.14 eV at most).", "host": {"name": "Ag", "structure": "face-centred cubic", "space_group": "Fm-3m (225)", "r²SCAN lattice constants, Å": [4.105, 4.105, 4.105], "r²SCAN bulk modulus, GPa": 104, "supercell": "108 sites, at least 12.31 Å from their images"}, "values": {"migration barrier, eV": {"r²SCAN": 0.62, "PBEsol": 0.71, "RPBE": 0.54, "optB86b-vdW": 0.65}, "vacancy's formation energy, eV": {"r²SCAN": 0.84, "PBEsol": 0.99, "RPBE": 0.64, "optB86b-vdW": 0.95}, "activation energy with equilibrium vacancies, eV": {"r²SCAN": 1.4, "PBEsol": 1.69, "RPBE": 1.11, "optB86b-vdW": 1.56}, "binding energy of the lowest pair, eV": {"r²SCAN": 0.05, "PBEsol": 0.01, "RPBE": 0.07, "optB86b-vdW": 0.04}, "activation energy at a fixed concentration of vacancies, eV": {"r²SCAN": 0.56, "PBEsol": 0.7, "RPBE": 0.47, "optB86b-vdW": 0.61}, "r²SCAN binding energy of a pair 5.03 Å apart, eV": 0.0, "the path's highest hop that moves the guest": {"in which": "the guest moves 2.72 Å", "its top over the lowest pair, eV": {"r²SCAN": 0.46, "PBEsol": 0.54, "RPBE": 0.4, "optB86b-vdW": 0.48}}, "directions": "That barrier is for travel in all three dimensions.", "agreement": "r²SCAN, PBEsol, RPBE and optB86b-vdW put the migration barrier from 0.54 to 0.71 eV, a spread of 27% of r²SCAN's value."}, "rates": {"about": "Each is log₁₀ of a rate in s⁻¹, as ν exp(−E/kT) with that functional's energy. ν is 1.8 THz, the frequency in a sine-shaped well of the limiting hop's r²SCAN height, length and mass. That leaves out the entropy and the number of equivalent hops, which can add two or more decades, and an error of 0.1 eV is 0.75 decades at 400 °C.", "one pair's passages over the highest saddle": {"100 °C": {"r²SCAN": 3.9, "PBEsol": 2.7, "RPBE": 5.0, "optB86b-vdW": 3.5}, "400 °C": {"r²SCAN": 7.6, "PBEsol": 6.9, "RPBE": 8.2, "optB86b-vdW": 7.4}, "800 °C": {"r²SCAN": 9.4, "PBEsol": 8.9, "RPBE": 9.7, "optB86b-vdW": 9.2}}, "one guest atom's, with equilibrium vacancies": {"100 °C": {"r²SCAN": -6.7, "PBEsol": -10.6, "RPBE": -2.7, "optB86b-vdW": -8.8}, "400 °C": {"r²SCAN": 1.7, "PBEsol": -0.4, "RPBE": 4.0, "optB86b-vdW": 0.6}, "800 °C": {"r²SCAN": 5.7, "PBEsol": 4.3, "RPBE": 7.1, "optB86b-vdW": 4.9}}}, "the lowest form, in r²SCAN": {"form": "The guest is on a site of Ag, 0.09 Å from its centre. Empty site: Ag (2.8 Å from the guest).", "guest's nearest atoms' distances, Å": {"Ag": [2.87, 2.87, 2.87, 2.87, 2.91, 2.91, 2.95, 2.95, 2.95, 2.95, 3.0]}, "guest's Bader charge, e": 0.33, "guest's Bader volume, Å³": 18.3, "guest's moment, μB": 0.0, "relaxation volume, Å³": -3.1, "atoms around the guest (x y z from it, Å)": "Ag -2.00 0.04 2.05; Ag 0.04 -2.00 -2.05; Ag 0.04 -2.00 2.05; Ag -2.00 0.04 -2.05; Ag 2.11 -2.00 0.00; Ag -2.00 2.11 0.00; Ag 0.06 2.11 2.05; Ag 0.06 2.11 -2.05; Ag 2.11 0.06 -2.06; Ag 2.12 0.06 2.06; Ag 2.12 2.12 0.00"}, "the highest saddle, in r²SCAN": {"on a hop in which": "an atom of Ag moves 2.82 Å", "that atom's nearest atoms' distances, Å": {"Ag": [2.68, 2.68, 2.69, 2.7, 3.07, 3.11, 3.17], "Cd": [3.11]}, "guest's nearest atoms' distances, Å": {"Ag": [2.85, 2.86, 2.86, 2.92, 2.93, 2.93, 2.97, 2.97, 2.98, 2.98, 3.04, 3.11]}, "guest's Bader charge, e": 0.33, "guest's Bader volume, Å³": 17.8, "guest's moment, μB": 0.0, "relaxation volume, Å³": 0.0, "atoms around the guest (x y z from it, Å)": "Ag -2.04 -2.00 0.00; Ag 1.97 0.09 -2.07; Ag 1.97 0.09 2.07; Ag 1.96 2.16 0.00; Ag -0.12 -1.91 2.22; Ag -0.12 -1.91 -2.23; Ag -2.14 0.12 2.05; Ag -2.15 0.12 -2.05; Ag -0.08 2.17 -2.04; Ag -0.08 2.17 2.04; Ag -2.12 2.17 0.00; Ag 0.98 -2.95 -0.01"}, "path": {"about": "Energies here are r²SCAN's with the quicker settings, over form A, which is the lowest with the final ones. These hops can be repeated without end, and each round advances the guest by 2.05 Å along [1 0 0] on average.", "forms": {"A": {"energy, eV": 0.0, "form": "The guest is on a site of Ag, 0.09 Å from its centre. Empty site: Ag (2.8 Å from the guest)."}, "B": {"energy, eV": 0.05, "form": "The guest is on a site of Ag, 0.01 Å from its centre. Empty site: Ag (4.1 Å from the guest)."}}, "hops": [{"from": "A", "to": "B", "in which": "an atom of Ag moves 2.82 Å", "top, eV": 0.59}, {"from": "B", "to": "A", "in which": "an atom of Ag moves 2.82 Å", "top, eV": 0.59}, {"from": "A", "to": "A", "in which": "the guest moves 2.72 Å", "top, eV": 0.44}]}, "run_times": ["r²SCAN relaxation of the perfect supercell, in our DFT code (108 atoms): 87 s on 16 vCPUs (AMD EPYC).", "r²SCAN single points at the full cutoff, on the fine mesh with a search for lower electronic states, and on the coarse mesh, in our DFT code, 8 runs (107 to 108 atoms): 38 to 46 s each on one H100.", "single points in PBEsol, RPBE, optB86b-vdW, in our DFT code, 4 runs (107 to 108 atoms): 10 to 31 s each on one H100.", "relaxations of a reference crystal or molecule in each functional, in our DFT code, 4 runs (1 to 2 atoms): 12 to 22 s each on 8 vCPUs (AMD EPYC, Intel Xeon, Intel Xeon 6975P-C, Intel Xeon Platinum 8488C).", "a search for forms and paths with the learned potential PET-MAD-S 1.6, which only proposes structures (107 atoms): 248 s on 8 vCPUs (AMD EPYC).", "a stretch of the search for the lowest path, which is many r²SCAN relaxations and elastic bands, in our DFT code (107 atoms): 58 s on one H100.", "a search for single sites' forms with the learned potential PET-MAD-S 1.6, which only proposes structures, 2 runs (107 to 108 atoms): 145 to 181 s each on 4 vCPUs (AMD EPYC, Intel Xeon).", "r²SCAN relaxations of one site, in our DFT code, 2 runs (107 to 108 atoms): 76 to 109 s each on 8 vCPUs (AMD EPYC, AMD EPYC 9755)."]}